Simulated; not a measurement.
{"material": "W(110) on Al₂O₃(01−12) (corundum structure)", "family": "metal films on oxides and halides", "design": {"metal": "W(110)", "substrate": "Al2O3(01-12)"}, "interface": "W(110) on Al₂O₃(01−12) (corundum structure)", "metal_structure": "bcc", "model": "A clean film on a clean face, at 0 K. It is strained to a common cell with at least six of its atoms to a layer, and never to a smaller one or a multiple of that, even where the two lattices match, so it usually meets the face at many different sites. The work of adhesion is the work to part them, or twice the metal's surface energy if that is less. The contact angle follows from it by the Young–Dupré equation.", "method": "r²SCAN+rVV10 with PAW at 450 eV, in the DFT code. The learned potential PET-MAD searched for the face's reconstruction and the film's placing, and DFT relaxed the lowest that it found, with the ceramic's lower half held and the film's outer layers rigid. There is no dipole correction. Each material's crystal and surface energy, and an insulator's band edges, were calculated once beforehand, and aren't among this design's timed runs.", "check_against_measurements": {"summary": "The work of adhesion was compared with published wetting, mostly read at second hand (Harding 1970, Ogino 1973, Li 1992, Gladkikh 2015, and others). Nearly all is of liquid drops, whose works were divided by 0.78, the median ratio of the liquids' measured tensions to the calculated surface energies. On 46 pairs, changes were 0.73 J/m² off, against 0.84 for predicting none, but changes of substrate alone were no better than predicting none, and Fe, Co and Ni on silica came out about 1 J/m² too low. So the least change is supported only for a change of metal. A single contact angle, fitted to all pairs, does better, at 0.60. Pairs that reacted in the laboratory were left out, though some are allowed here, such as Ti on MgO. The angle was not scored, and the height and the barrier are unchecked. Three pairs that were found later, on Y₂O₃ and BaTiO₃, were missed by 0.4 to 0.6 J/m², and leave those figures nearly as they are. Only 16 of the listed crystals were compared, so the rest are unchecked, as are films of Sb, Bi and compounds.", "properties": {"work of adhesion": {"bar": "missed, with an error in a change of 0.73 J/m² where at most 0.45 was allowed, and 73% of signs right where 80% were needed", "least_change_taken_as_resolved": "0.8 J/m²"}}, "failed": {"a work of adhesion's change between two substrates": "an error in a change of 0.68 J/m², against a bar of 0.45 and 0.60 for predicting no change"}}, "work_of_adhesion_J_per_m2": 2.1, "work_to_part_J_per_m2": 2.1, "work_to_part_before_sides_relax_J_per_m2": 2.8, "work_to_part_by_PET_MAD_J_per_m2": 1.53, "contact_angle_degrees": 118, "metal_surface_energy_J_per_m2": 3.91, "ceramic_surface_energy_mean_of_both_faces_J_per_m2": 2.17, "first_layer_above_highest_ceramic_atom_angstrom": 1.98, "first_layer_to_nearest_ceramic_atom": {"W–O": {"least_angstrom": 2.14, "mean_angstrom": 2.49}, "W–Al": {"least_angstrom": 2.72, "mean_angstrom": 2.85}}, "in_the_top_angstrom_of_a_cell_of_the_bare_face": "4 O and 2 Al", "area_angstrom2": 73.0, "film_principal_strains": [0.0415, -0.0081], "angle_as_laid_between_film_shortest_in_plane_bond_and_face_shortest_repeat_degrees": 0.0, "k_mesh": [4, 3, 1], "electron_barrier_with_HSE06_edges_eV": 3.86, "ceramic_HSE06_gap_on_its_mesh_eV": 8.16, "barrier_range_over_the_middle_atoms_eV": 0.3, "barrier_definition": "The bulk's HSE06 conduction edge, lined up on the electrostatic potential at the slab's middle atoms, less the slab's r²SCAN+rVV10 Fermi level. The range is the span of those atoms' line-ups. That span is between single sites of a thin, relaxed slab, and isn't the mean's error. In 173 test designs the innermost atoms alone moved the mean by at most about 0.25 eV.", "bulk_HSE06_and_r2SCAN_edges_seconds_on_16_CPUs": 27, "structure_relaxed_by_PET_MAD": {"cell_angstrom": [[4.752, 5.12, 0.0], [-9.504, 5.12, 0.0], [0.0, 0.0, 28.797]], "elements": ["O", "O", "O", "O", "O", "O", "Al", "Al", "Al", "Al", "Al", "Al", "O", "O", "O", "O", "O", "O", "Al", "Al", "Al", "Al", "Al", "Al", "O", "O", "O", "O", "O", "O", "O", "O", "O", "O", "O", "O", "Al", "Al", "Al", "Al", "Al", "Al", "O", "O", "O", "O", "O", "O", "Al", "Al", "Al", "Al", "Al", "Al", "O", "O", "O", "O", "O", "O", "O", "O", "O", "O", "O", "O", "Al", "Al", "Al", "Al", "Al", "Al", "O", "O", "O", "O", "O", "O", "Al", "Al", "Al", "Al", "Al", "Al", "O", "O", "O", "O", "O", "O", "W", "W", "W", "W", "W", "W", "W", "W", "W", "W", "W", "W", "W", "W", "W", "W", "W", "W", "W", "W", "W", "W", "W", "W", "W", "W", "W", "W", "W", "W", "W", "W", "W", "W", "W", "W", "W", "W", "W", "W"], "positions_angstrom": [[-3.142, 9.134, 5.5], [1.61, 4.013, 5.5], [-3.142, 4.013, 5.5], [-3.987, 6.573, 5.5], [0.765, 1.453, 5.5], [0.765, 6.573, 5.5], [-2.511, 5.68, 5.905], [-7.263, 5.68, 5.905], [2.241, 5.68, 5.905], [-4.618, 8.24, 5.905], [0.134, 3.12, 5.905], [-4.618, 3.12, 5.905], [-5.682, 4.595, 6.42], [3.822, 4.595, 6.42], [-0.93, 4.595, 6.42], [-1.447, 7.155, 6.42], [-6.199, 7.155, 6.42], [-1.447, 2.035, 6.42], [-2.361, 8.597, 7.186], [2.391, 3.477, 7.186], [-2.361, 3.477, 7.186], [-4.768, 6.037, 7.186], [-0.016, 0.916, 7.186], [-0.016, 6.037, 7.186], [-3.11, 5.297, 7.635], [-7.862, 5.297, 7.635], [1.642, 5.297, 7.635], [-4.019, 7.857, 7.635], [0.733, 2.736, 7.635], [-4.019, 2.736, 7.635], [-0.738, 6.122, 8.912], [-5.49, 6.122, 8.912], [-0.738, 1.002, 8.912], [-6.391, 3.562, 8.912], [3.113, 3.562, 8.912], [-1.639, 3.562, 8.912], [-4.75, 7.911, 9.304], [0.002, 2.791, 9.304], [-4.75, 2.791, 9.304], [-2.378, 5.351, 9.304], [-7.13, 5.351, 9.304], [2.374, 5.351, 9.304], [-3.296, 6.793, 9.998], [1.456, 1.672, 9.998], [1.456, 6.793, 9.998], [-3.832, 9.353, 9.998], [0.92, 4.233, 9.998], [-3.832, 4.233, 9.998], [-4.748, 5.675, 10.688], [0.003, 0.562, 10.698], [-0.003, 5.673, 10.695], [-2.377, 8.234, 10.692], [2.371, 3.12, 10.686], [-2.376, 3.115, 10.702], [-0.736, 7.47, 11.069], [-5.486, 7.468, 11.054], [-0.727, 2.348, 11.089], [-6.397, 4.906, 11.063], [3.114, 4.914, 11.071], [-1.648, 4.9, 11.078], [-3.111, 8.328, 12.433], [1.667, 3.197, 12.393], [-3.102, 3.198, 12.413], [-4.037, 5.784, 12.415], [-8.775, 5.749, 12.421], [0.723, 5.747, 12.398], [-7.132, 5.0, 12.742], [2.373, 4.998, 12.759], [-2.413, 4.989, 12.776], [-4.742, 7.547, 12.729], [0.023, 2.451, 12.788], [-0.001, 7.551, 12.765], [-5.727, 3.879, 13.49], [-5.633, 8.976, 13.487], [-0.934, 3.862, 13.56], [-1.477, 6.415, 13.478], [-6.18, 6.432, 13.483], [-1.438, 1.319, 13.549], [-2.358, 7.892, 14.216], [2.441, 2.788, 14.205], [-2.404, 2.8, 14.275], [-4.814, 5.333, 14.266], [-0.019, 0.256, 14.22], [0.012, 5.332, 14.21], [-7.925, 4.452, 14.695], [1.676, 4.503, 14.485], [-3.236, 4.467, 14.529], [-3.968, 7.006, 14.703], [0.856, 1.92, 14.512], [0.711, 7.059, 14.498], [-3.588, 4.34, 16.651], [-2.653, 6.923, 16.735], [-5.458, 6.916, 16.619], [-8.347, 6.991, 16.627], [-1.746, 9.538, 16.605], [-4.512, 9.478, 16.721], [-7.361, 9.543, 16.57], [-10.274, 9.469, 16.793], [-6.395, 12.032, 16.809], [0.132, 6.888, 16.58], [-2.676, 3.049, 18.852], [-1.698, 5.619, 18.863], [-4.554, 5.618, 18.833], [-7.368, 5.635, 18.828], [-0.738, 8.19, 18.833], [-3.578, 8.184, 18.851], [-6.427, 8.188, 18.83], [-9.243, 8.206, 18.853], [-5.459, 10.745, 18.863], [-8.337, 10.751, 18.829], [-3.587, 4.347, 21.062], [-2.636, 6.908, 21.062], [-5.488, 6.908, 21.062], [-8.339, 6.908, 21.062], [-1.686, 9.468, 21.062], [-4.537, 9.468, 21.062], [-7.388, 9.468, 21.062], [-10.24, 9.468, 21.062], [-6.438, 12.028, 21.062], [0.215, 6.908, 21.062], [-2.636, 3.067, 23.297], [-1.686, 5.627, 23.297], [-4.537, 5.627, 23.297], [-7.388, 5.627, 23.297], [-0.735, 8.188, 23.297], [-3.587, 8.188, 23.297], [-6.438, 8.188, 23.297], [-9.289, 8.188, 23.297], [-5.487, 10.748, 23.297], [-8.339, 10.748, 23.297]]}, "structure_relaxed_by_DFT": {"cell_angstrom": [[4.752, 5.12, 0.0], [-9.504, 5.12, 0.0], [0.0, 0.0, 28.797]], "elements": ["O", "O", "O", "O", "O", "O", "Al", "Al", "Al", "Al", "Al", "Al", "O", "O", "O", "O", "O", "O", "Al", "Al", "Al", "Al", "Al", "Al", "O", "O", "O", "O", "O", "O", "O", "O", "O", "O", "O", "O", "Al", "Al", "Al", "Al", "Al", "Al", "O", "O", "O", "O", "O", "O", "Al", "Al", "Al", "Al", "Al", "Al", "O", "O", "O", "O", "O", "O", "O", "O", "O", "O", "O", "O", "Al", "Al", "Al", "Al", "Al", "Al", "O", "O", "O", "O", "O", "O", "Al", "Al", "Al", "Al", "Al", "Al", "O", "O", "O", "O", "O", "O", "W", "W", "W", "W", "W", "W", "W", "W", "W", "W", "W", "W", "W", "W", "W", "W", "W", "W", "W", "W", "W", "W", "W", "W", "W", "W", "W", "W", "W", "W", "W", "W", "W", "W", "W", "W", "W", "W", "W", "W"], "positions_angstrom": [[-3.142, 9.134, 5.5], [1.61, 4.013, 5.5], [-3.142, 4.013, 5.5], [-3.987, 6.573, 5.5], [0.765, 1.453, 5.5], [0.765, 6.573, 5.5], [-2.511, 5.68, 5.905], [-7.263, 5.68, 5.905], [2.241, 5.68, 5.905], [-4.618, 8.24, 5.905], [0.134, 3.12, 5.905], [-4.618, 3.12, 5.905], [-5.682, 4.595, 6.42], [3.822, 4.595, 6.42], [-0.93, 4.595, 6.42], [-1.447, 7.155, 6.42], [-6.199, 7.155, 6.42], [-1.447, 2.035, 6.42], [-2.361, 8.597, 7.186], [2.391, 3.477, 7.186], [-2.361, 3.477, 7.186], [-4.768, 6.037, 7.186], [-0.016, 0.916, 7.186], [-0.016, 6.037, 7.186], [-3.11, 5.297, 7.635], [-7.862, 5.297, 7.635], [1.642, 5.297, 7.635], [-4.019, 7.857, 7.635], [0.733, 2.736, 7.635], [-4.019, 2.736, 7.635], [-0.738, 6.122, 8.912], [-5.49, 6.122, 8.912], [-0.738, 1.002, 8.912], [-6.391, 3.562, 8.912], [3.113, 3.562, 8.912], [-1.639, 3.562, 8.912], [-4.75, 7.911, 9.304], [0.002, 2.791, 9.304], [-4.75, 2.791, 9.304], [-2.378, 5.351, 9.304], [-7.13, 5.351, 9.304], [2.374, 5.351, 9.304], [-3.296, 6.793, 9.998], [1.456, 1.672, 9.998], [1.456, 6.793, 9.998], [-3.832, 9.353, 9.998], [0.92, 4.233, 9.998], [-3.832, 4.233, 9.998], [-4.75, 5.671, 10.694], [0.004, 0.558, 10.697], [-0.002, 5.671, 10.696], [-2.378, 8.232, 10.695], [2.373, 3.115, 10.687], [-2.378, 3.113, 10.704], [-0.736, 7.467, 11.058], [-5.484, 7.464, 11.046], [-0.729, 2.345, 11.075], [-6.401, 4.901, 11.058], [3.112, 4.911, 11.058], [-1.648, 4.9, 11.066], [-3.115, 8.316, 12.416], [1.659, 3.192, 12.374], [-3.106, 3.2, 12.398], [-4.034, 5.775, 12.406], [-8.779, 5.744, 12.401], [0.724, 5.746, 12.386], [-7.139, 4.991, 12.751], [2.377, 4.995, 12.75], [-2.402, 4.984, 12.772], [-4.746, 7.538, 12.734], [0.015, 2.449, 12.78], [-0.005, 7.543, 12.761], [-5.72, 3.875, 13.47], [-5.639, 8.978, 13.46], [-0.936, 3.872, 13.53], [-1.482, 6.421, 13.464], [-6.19, 6.431, 13.45], [-1.441, 1.322, 13.521], [-2.384, 7.891, 14.181], [2.42, 2.779, 14.16], [-2.41, 2.798, 14.25], [-4.805, 5.33, 14.223], [-0.004, 0.249, 14.179], [0.028, 5.332, 14.2], [-7.912, 4.462, 14.63], [1.688, 4.503, 14.453], [-3.224, 4.481, 14.515], [-4.006, 7.023, 14.665], [0.839, 1.923, 14.483], [0.706, 7.072, 14.464], [-3.538, 4.349, 16.63], [-2.633, 6.956, 16.731], [-5.439, 6.932, 16.582], [-8.312, 7.012, 16.613], [-1.726, 9.564, 16.571], [-4.511, 9.502, 16.702], [-7.388, 9.548, 16.544], [-10.261, 9.497, 16.751], [-6.387, 12.038, 16.777], [0.197, 6.896, 16.557], [-2.653, 3.074, 18.833], [-1.676, 5.645, 18.821], [-4.555, 5.636, 18.794], [-7.352, 5.653, 18.786], [-0.726, 8.209, 18.784], [-3.571, 8.199, 18.819], [-6.422, 8.212, 18.788], [-9.248, 8.206, 18.824], [-5.471, 10.751, 18.833], [-8.335, 10.768, 18.806], [-3.583, 4.364, 21.021], [-2.633, 6.924, 21.021], [-5.484, 6.924, 21.021], [-8.335, 6.924, 21.021], [-1.682, 9.485, 21.021], [-4.534, 9.485, 21.021], [-7.385, 9.485, 21.021], [-10.236, 9.485, 21.021], [-6.434, 12.045, 21.021], [0.219, 6.924, 21.021], [-2.633, 3.084, 23.256], [-1.682, 5.644, 23.256], [-4.533, 5.644, 23.256], [-7.385, 5.644, 23.256], [-0.732, 8.204, 23.256], [-3.583, 8.204, 23.256], [-6.434, 8.204, 23.256], [-9.286, 8.204, 23.256], [-5.484, 10.765, 23.256], [-8.335, 10.765, 23.256]]}, "run_times": ["search of a film's placings with PET-MAD (130 atoms): 86 s on 16 vCPUs (AMD EPYC).", "r²SCAN+rVV10 relaxation of a slab, 5 runs (40 to 130 atoms): 32 to 245 s each on 16 vCPUs (AMD EPYC).", "r²SCAN+rVV10 levels of a slab (130 atoms): 64 s on 16 vCPUs (AMD EPYC)."]}